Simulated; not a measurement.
{"formula": "V6CoAs", "space_group": "Pm-3", "property": "magnetic ground state among collinear orders", "method": {"name": "r²SCAN", "program": "dft", "known_error": "On metals of V to Ni other than oxides and halides in our tests, it told rightly whether a magnet has a net moment or is an antiferromagnet in 82 of 96, made strong magnets' net moments 14% too large on average, and gave moments to 13 of 22 that have no magnetic order. Its competing phases and elements may have used any of our builds. Put on one zero, their energies agreed within 0.13 meV per atom in nine of ten, but about one magnetic run in fifty ended in another state."}, "notes": ["The moments are spins alone, and a site's is that within a sphere whose radius is about 0.4 of its atom's shortest bond.", "The polarisation is averaged over about 0.1 eV.", "Moments that are too large can reverse the polarisation's sign, as they do in iron.", "r²SCAN puts the magnetic metals Cr, Fe and Co too low in energy beside many of their compounds, so one that has been made can seem unstable, most of all where that element is among its competing phases.", "In our tests r²SCAN made most magnetic metals' net moments too large, a few by over half. A weak moment can be several times too large, and even a large one may not be real."], "caution": "Some of these results are doubtful; see the notes after them.", "values": {"magnetic_order": "ferromagnetic", "kind_of_order_is_decided_in_this_method": false, "net_moment_μB_per_formula_unit": 2.24, "magnetisation_T": 0.26, "site_moments_μB": {"V": 0.15, "Co": 1.13}, "spin_polarisation_at_fermi_level_percent": 38, "list_of_orders": [{"order": "parallel spins", "energy_meV_per_magnetic_atom": 0}, {"order": "spins opposed in 1/3 of the Co–Co pairs at 4.68 Å", "energy_meV_per_magnetic_atom": 0.4}, {"order": "spins opposed in all of the Co–Co pairs at 4.68 Å", "energy_meV_per_magnetic_atom": 33}, {"order": "no moments", "energy_meV_per_magnetic_atom": 80}]}, "structure": {"cell": {"a": 4.677}, "sites": [["V", "6f", 0.2443, 0, 0.5], ["Co", "1a", 0, 0, 0], ["As", "1b", 0.5, 0.5, 0.5]], "relaxed_in": "r²SCAN", "starting_structure": "a calculated one from the Open Quantum Materials Database"}, "ground_state": {"method": "r²SCAN", "program": "dft", "energy_above_hull_meV_per_atom": 62}, "notes_on_the_results": {"notes": ["By their coarse meshes of k-points, the list's energies can be several meV off.", "The magnetic order is undecided, since the lowest states are too close to rank with confidence. One of them has opposed spins and no net moment, and the values are for another.", "No state is clearly lower than this one, of those found from 15 collinear starts. The list's distances and energies, per Co, are from rougher runs with fewer k-points, on the structure relaxed from parallel spins. With the two compared states relaxed and with the full k-points, the best other state lies 0.9 meV per Co lower. That is so slight that parallel spins are shown by convention."]}}